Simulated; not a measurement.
{"material": "amorphous Zn₄₆Mg₂₈Hf₂₁In₅ oxide", "family": "amorphous oxide semiconductors", "design": {"base": "Zn", "second": "In", "second_percent": 5, "third": "Mg", "third_percent": 28, "fourth": "Hf", "fourth_percent": 21}, "nominal_atomic_percent": {"Hf": 9.4, "In": 2.24, "Mg": 12.53, "O": 55.26, "Zn": 20.58}, "method": "One cell of this glass, which learned potentials quenched from the melt and DFT then relaxed. One cell's values scatter about the glass's. Springs kept the hot anions from pairing. So fast a quench leaves more disorder than a real glass has, and the composition may really crystallise or unmix. VASP then calculated the cells in r²SCAN+rVV10 at one k-point, without spin. A cell counts as relaxed if no force is over 0.15 eV/Å. A learned potential proposes how the ions follow a strain or a field, and directions in which it slides are pinned. That can leave one cell's modulus a fifth too high. The moduli are Voigt's averages, an upper bound. Neighbours are counted within 1.32 times the cation's usual distance to its three nearest anions, and their means are over the cations. The mean bond length averages each kind of bond's median. The formation energy is from the elements' crystals and molecules, whose runs had their own cutoff and k-meshes, with no correction. The electrons' responses are plain r²SCAN's. The spectrum is of independent electrons on a finer mesh, with the empty bands raised by HSE06's shift. Tauc's line is fitted where α is 30,000 to 200,000 per cm, and no gap is given where it ends well below the cells' lowest transitions. The index is at 633 nm, from ε∞ in a finite field, with that spectrum's dispersion.", "check_against_measurements": {"summary": "Against measurements on dense films and bulk glasses of oxides and oxynitrides, this method's mean error, and its root-mean-square error in a change, were: density 1% low and 5% (45 cases); Young's modulus 18% low and 21% (29 cases); index 1% high and 3% (34 cases); dielectric constant κ 3% low and 37% (76 cases); Tauc gap 13% low and 23% (31 cases, and 1 with no value). Over amorphous materials of all sorts, they were 1% high and 2% for 50 bond lengths, and 1% high and 13% for 53 coordination numbers. No formation energy or thermal conductivity was compared.", "properties": {"density": {"bar": "met", "least_change_taken_as_resolved": "12%"}, "Young's modulus": {"bar": "missed, with an error in a change of 21% (23% among films), against a bar of 11% and 64% for predicting no change", "least_change_taken_as_resolved": "26%"}, "refractive index": {"bar": "missed, with an error in a change of 4.1% among films, against a bar of 3.5% and 19% for predicting no change", "least_change_taken_as_resolved": "7%"}, "dielectric constant κ": {"bar": "missed, with an error in a change of 37% (45% among films), against a bar of 15% and 90% for predicting no change", "least_change_taken_as_resolved": "57%"}, "mean bond length": {"bar": "missed, with an error in a change of 2.7% among films, against a bar of 2% and 22% for predicting no change", "least_change_taken_as_resolved": "4%"}, "mean coordination number": {"bar": "missed, with an error in a change of 13% (15% among films), against a bar of 10% and 69% for predicting no change", "least_change_taken_as_resolved": "17%"}}}, "atoms_in_the_cell": {"Hf": 9, "In": 2, "Mg": 13, "O": 54, "Zn": 20}, "density_g_per_cm3": 5.951, "youngs_modulus_gpa": 101.221, "mean_coordination": 4.773, "mean_bond_length_angstrom": 2.027, "formation_energy_ev_per_atom": -2.471, "static_dielectric_constant": 13.325, "refractive_index": 1.938, "bulk_modulus_gpa": 97.167, "shear_modulus_gpa": 38.157, "electronic_dielectric_constant": 3.629, "hse06_gap_between_levels_at_gamma_ev": 3.376, "failures": [], "structure_from_the_learned_potential": {"cubic_cell_side_angstrom": 10.692, "positions_angstrom": {"Hf": [[9.309, 5.222, 0.903], [0.967, 3.045, 10.643], [6.421, 3.75, 1.603], [4.157, 1.023, 0.152], [2.604, 8.777, 8.622], [5.821, 7.225, 4.171], [1.333, 10.551, 2.414], [5.808, 6.254, 10.047], [2.13, 0.569, 5.531]], "In": [[10.653, 6.047, 6.304], [2.549, 7.932, 5.525]], "Mg": [[5.306, 2.368, 4.7], [3.938, 3.782, 10.075], [8.744, 3.613, 8.581], [3.407, 8.633, 0.815], [7.897, 8.197, 5.883], [0.507, 5.059, 3.418], [7.863, 5.142, 4.238], [4.358, 10.247, 3.486], [8.531, 8.637, 10.139], [9.074, 2.952, 5.47], [5.987, 10.474, 6.027], [5.573, 9.42, 9.177], [5.3, 6.95, 7.001]], "O": [[10.406, 9.543, 3.344], [8.099, 10.178, 5.998], [7.341, 5.207, 0.206], [7.759, 1.977, 1.681], [0.22, 3.904, 1.791], [5.912, 8.534, 5.732], [2.455, 7.347, 10.085], [0.172, 0.199, 6.228], [9.741, 3.761, 10.257], [9.387, 1.654, 4.0], [4.549, 3.635, 6.062], [5.922, 5.503, 3.096], [8.257, 4.383, 2.415], [9.127, 2.184, 7.292], [5.149, 7.917, 0.159], [10.209, 6.548, 2.234], [2.523, 4.59, 3.445], [4.628, 5.568, 8.603], [4.761, 5.022, 0.693], [8.702, 10.568, 9.598], [6.771, 6.044, 5.923], [1.854, 1.394, 3.665], [6.251, 0.28, 7.999], [0.271, 1.027, 1.16], [4.102, 0.857, 5.793], [3.982, 2.066, 8.999], [1.518, 8.681, 1.491], [9.843, 4.701, 4.855], [8.075, 9.154, 1.273], [3.377, 10.649, 1.773], [9.538, 7.788, 6.892], [4.969, 8.481, 2.851], [5.856, 10.534, 0.222], [2.519, 9.598, 4.151], [5.625, 2.547, 0.132], [0.803, 1.652, 9.248], [3.426, 10.06, 9.874], [7.173, 3.224, 4.949], [9.593, 6.946, 10.321], [6.839, 3.665, 8.326], [4.883, 3.016, 2.851], [1.098, 6.756, 4.587], [7.863, 7.424, 3.997], [1.826, 2.396, 6.399], [4.41, 8.293, 8.053], [7.142, 7.595, 9.028], [9.548, 5.116, 7.74], [2.051, 4.348, 9.672], [5.964, 0.531, 4.095], [2.176, 9.546, 6.801], [2.831, 2.519, 0.8], [0.519, 9.21, 9.194], [4.105, 6.605, 5.292], [1.774, 6.871, 7.31]], "Zn": [[8.962, 8.193, 2.653], [9.556, 10.583, 4.809], [0.636, 7.677, 10.642], [6.407, 4.238, 6.578], [3.582, 2.395, 7.201], [0.313, 1.898, 7.441], [8.733, 6.629, 8.433], [10.635, 9.304, 7.297], [9.683, 2.415, 2.239], [3.443, 4.783, 5.122], [7.512, 1.409, 3.59], [7.672, 0.522, 0.461], [2.882, 2.733, 2.739], [8.218, 0.48, 7.71], [10.59, 0.175, 10.041], [6.001, 2.053, 8.762], [4.106, 5.08, 2.483], [0.784, 7.822, 3.058], [6.201, 8.949, 1.451], [2.637, 5.868, 8.727]]}}, "structure_relaxed_by_dft": {"cubic_cell_side_angstrom": 10.645, "positions_angstrom": {"Hf": [[9.282, 5.203, 0.893], [0.962, 3.018, 10.587], [6.404, 3.751, 1.612], [4.143, 1.019, 0.162], [2.57, 8.731, 8.607], [5.775, 7.183, 4.132], [1.311, 10.508, 2.395], [5.794, 6.218, 9.984], [2.105, 0.583, 5.518]], "In": [[10.632, 6.016, 6.281], [2.577, 7.909, 5.534]], "Mg": [[5.277, 2.356, 4.676], [3.925, 3.763, 10.03], [8.698, 3.594, 8.551], [3.424, 8.581, 0.848], [7.841, 8.139, 5.854], [0.507, 5.045, 3.403], [7.847, 5.141, 4.227], [4.329, 10.192, 3.481], [8.499, 8.601, 10.07], [9.031, 2.94, 5.436], [5.947, 10.428, 6.009], [5.527, 9.375, 9.141], [5.271, 6.905, 6.97]], "O": [[10.363, 9.496, 3.333], [8.049, 10.114, 5.975], [7.315, 5.193, 0.22], [7.726, 1.985, 1.674], [0.244, 3.907, 1.771], [5.843, 8.502, 5.679], [2.463, 7.293, 10.067], [0.16, 0.221, 6.217], [9.68, 3.709, 10.224], [9.352, 1.645, 3.98], [4.528, 3.618, 6.037], [5.907, 5.46, 3.068], [8.249, 4.366, 2.422], [9.07, 2.185, 7.257], [5.152, 7.892, 0.127], [10.188, 6.53, 2.227], [2.496, 4.569, 3.43], [4.62, 5.532, 8.534], [4.731, 5.02, 0.683], [8.662, 10.525, 9.543], [6.76, 6.034, 5.894], [1.809, 1.386, 3.653], [6.212, 0.276, 7.967], [0.262, 1.04, 1.141], [4.084, 0.855, 5.767], [3.958, 2.04, 8.97], [1.524, 8.644, 1.486], [9.805, 4.682, 4.837], [8.058, 9.13, 1.251], [3.352, 10.615, 1.78], [9.495, 7.745, 6.842], [4.896, 8.424, 2.799], [5.839, 10.496, 0.23], [2.494, 9.559, 4.146], [5.603, 2.559, 0.129], [0.836, 1.625, 9.184], [3.42, 10.01, 9.846], [7.135, 3.209, 4.919], [9.543, 6.908, 10.27], [6.796, 3.682, 8.316], [4.851, 3.004, 2.835], [1.129, 6.715, 4.589], [7.816, 7.384, 3.963], [1.821, 2.448, 6.341], [4.373, 8.256, 7.996], [7.113, 7.563, 8.952], [9.547, 5.072, 7.717], [2.043, 4.313, 9.607], [5.933, 0.512, 4.07], [2.15, 9.53, 6.794], [2.815, 2.516, 0.796], [0.495, 9.145, 9.166], [4.09, 6.542, 5.264], [1.774, 6.857, 7.291]], "Zn": [[8.941, 8.157, 2.633], [9.506, 10.523, 4.789], [0.638, 7.62, 10.618], [6.377, 4.22, 6.549], [3.566, 2.387, 7.185], [0.308, 1.934, 7.395], [8.699, 6.587, 8.372], [10.578, 9.265, 7.262], [9.639, 2.437, 2.234], [3.368, 4.737, 5.125], [7.484, 1.382, 3.568], [7.656, 0.525, 0.467], [2.853, 2.714, 2.729], [8.183, 0.472, 7.671], [10.547, 0.174, 9.99], [5.989, 2.044, 8.745], [4.07, 5.055, 2.47], [0.823, 7.79, 3.071], [6.187, 8.912, 1.445], [2.643, 5.836, 8.688]]}}, "run_times": ["melt and quench on the learned potential PET-MAD-S 1.6 (with VASP's single points, to correct its pressure), 6 runs (96 to 103 atoms): 2,488 to 3,713 s each on 16 vCPUs (AMD EPYC).", "r²SCAN+rVV10 relaxation in VASP, 6 runs (96 to 103 atoms): 841 to 1,948 s each on 16 vCPUs (AMD EPYC, Intel Xeon).", "r²SCAN response to a field in VASP, 4 runs (98 to 103 atoms): 982 to 2,093 s each on 16 vCPUs (AMD EPYC, Intel Xeon).", "r²SCAN+rVV10 force constants in VASP, 4 runs (98 to 103 atoms): 1,333 to 2,052 s each on 16 vCPUs (AMD EPYC, Intel Xeon).", "r²SCAN+rVV10 elastic constants in VASP, 6 runs (96 to 103 atoms): 2,328 to 3,596 s each on 16 vCPUs (AMD EPYC, Intel Xeon).", "HSE06 levels in VASP, 4 runs (98 to 103 atoms): 169 to 333 s each on 16 vCPUs (AMD EPYC, Intel Xeon).", "r²SCAN optical spectrum in VASP, 4 runs (98 to 103 atoms): 1,111 to 1,311 s each on 16 vCPUs (AMD EPYC, Intel Xeon)."]}